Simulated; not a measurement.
{"material": "amorphous Sb₁₅Te₈₅", "family": "chalcogenide glasses", "design": {"Ge": 0, "As": 0, "Sb": 15, "Si": 0, "Ga": 0, "chalcogens": {"Te": 100}}, "nominal_atomic_percent": {"Sb": 15, "Te": 85.0}, "method": "One small cell of this glass, which a learned potential quenched from the melt. r²SCAN-D3 in the DFT code relaxed the atoms without spin, in a cell whose volume the potential had set, and HSE06 was run on the result. A gap lies between a cell's highest filled and lowest empty levels at Γ. The gap without tail states leaves about four orbitals per hundred atoms out of each band. The formation energy is from the elements' crystals, with no correction. The quench is many orders of magnitude faster than any real melt's, and the glass has no hydrogen or pores, so a deposited film may be denser or lighter. This composition may crystallise or unmix when it is really melted. In tests r²SCAN-D3 lowered the potential's resting cells by 20 to 75 meV/atom, so the potential's structures are approximate. No glass with Sb and without Ge was compared with measurements. In such selenides this potential has given Sb four Se at 2.72 Å, where measured Ge–Ga–Sb–Se glasses have three at 2.58 Å, so this network may be its artefact.", "check_against_measurements": "None of these values has been checked against measurements.", "atoms_in_the_cell": {"Sb": 12, "Te": 68}, "shows_crystalline_order": false, "formation_energy_ev_per_atom": 0.065, "r2scan_gap_ev": 0.256, "r2scan_gap_without_tail_states_ev": 0.821, "hse06_gap_ev": 0.38, "hse06_gap_without_tail_states_ev": 1.096, "relaxation": {"converged": true, "steps": 37, "energy_change_ev": -3.369, "largest_force_left_ev_per_angstrom": 0.051}, "structure_from_the_learned_potential": {"cubic_cell_side_angstrom": 14.048, "positions_angstrom": {"Sb": [[3.548, 5.237, 8.116], [8.583, 6.685, 6.858], [5.176, 1.301, 9.84], [12.53, 8.461, 6.033], [1.554, 13.88, 13.549], [3.482, 12.178, 2.815], [4.336, 3.384, 3.536], [6.735, 7.774, 2.726], [11.349, 3.749, 6.154], [13.352, 12.568, 8.423], [13.986, 0.354, 5.201], [6.185, 13.578, 6.088]], "Te": [[13.665, 6.787, 3.958], [3.352, 11.54, 13.59], [0.831, 13.089, 2.262], [11.729, 11.148, 11.76], [6.723, 10.704, 3.125], [11.761, 2.336, 8.663], [1.834, 3.749, 11.545], [12.517, 8.215, 1.215], [8.351, 12.377, 9.823], [4.306, 8.156, 8.603], [5.591, 7.305, 5.366], [11.278, 6.199, 7.79], [7.19, 5.771, 13.147], [8.7, 9.609, 0.604], [6.671, 1.694, 12.306], [10.843, 11.67, 3.394], [5.632, 12.459, 9.312], [4.006, 5.649, 0.131], [13.36, 5.106, 0.144], [13.283, 10.907, 4.446], [2.418, 0.464, 10.594], [2.019, 12.099, 9.181], [8.073, 2.248, 8.322], [5.21, 0.868, 1.897], [13.361, 2.348, 13.507], [1.237, 8.26, 11.784], [9.652, 10.768, 6.156], [6.041, 10.726, 5.821], [6.658, 4.517, 2.251], [3.263, 5.946, 4.749], [4.015, 8.62, 11.282], [3.36, 2.329, 7.193], [0.768, 2.645, 3.716], [9.409, 1.865, 0.605], [7.424, 5.084, 9.126], [1.059, 8.185, 7.417], [0.943, 5.369, 9.32], [7.73, 7.448, 10.861], [0.152, 4.509, 5.767], [8.535, 9.105, 8.372], [0.306, 1.741, 7.794], [3.315, 13.575, 5.391], [10.759, 4.449, 11.225], [12.537, 13.721, 10.879], [5.989, 12.55, 13.665], [4.495, 4.389, 10.692], [1.627, 5.367, 1.663], [9.224, 13.164, 0.107], [5.908, 2.966, 5.892], [9.387, 13.416, 7.364], [7.098, 10.132, 12.474], [10.757, 8.316, 12.89], [0.73, 9.532, 0.16], [12.482, 6.766, 11.039], [11.861, 1.935, 1.939], [9.89, 5.228, 13.788], [11.845, 12.377, 0.729], [7.465, 0.028, 3.574], [9.78, 8.03, 4.294], [8.391, 4.026, 4.485], [3.322, 2.015, 13.928], [11.104, 0.894, 4.821], [12.359, 10.007, 9.232], [2.108, 10.533, 6.291], [2.573, 9.561, 3.637], [4.397, 8.214, 1.102], [9.113, 1.726, 10.959], [10.688, 5.505, 3.366]]}}, "structure_relaxed_by_dft": {"cubic_cell_side_angstrom": 14.048, "positions_angstrom": {"Sb": [[3.447, 5.351, 8.04], [8.302, 6.436, 6.776], [5.519, 1.261, 9.815], [12.132, 8.57, 6.403], [1.828, 13.925, 13.485], [3.247, 12.186, 3.14], [4.031, 3.307, 4.02], [6.6, 7.507, 2.657], [10.792, 3.507, 6.462], [13.694, 12.434, 8.423], [13.746, 0.316, 5.42], [5.882, 13.422, 6.194]], "Te": [[13.218, 6.55, 3.981], [3.492, 11.581, 13.721], [1.001, 13.632, 2.19], [11.957, 11.505, 11.836], [6.704, 10.422, 2.974], [11.736, 2.134, 8.753], [2.146, 3.246, 11.428], [12.933, 8.535, 0.992], [8.369, 12.154, 9.706], [5.152, 8.874, 8.595], [5.358, 7.211, 5.278], [10.93, 6.32, 7.942], [7.668, 6.05, 13.508], [8.782, 9.913, 0.748], [6.667, 2.066, 12.344], [11.071, 11.438, 3.276], [5.591, 12.366, 9.765], [3.776, 5.729, 0.041], [13.686, 5.0, 13.579], [13.529, 10.873, 4.675], [2.772, 0.696, 10.332], [1.952, 11.296, 9.574], [8.486, 2.361, 8.451], [5.58, 0.568, 1.865], [13.351, 2.26, 13.711], [1.137, 7.677, 11.491], [9.527, 11.017, 5.502], [5.423, 10.677, 5.546], [6.115, 4.226, 1.987], [3.069, 5.979, 4.412], [4.664, 8.072, 11.136], [3.37, 2.751, 6.934], [0.431, 2.498, 3.694], [9.353, 1.897, 0.461], [7.676, 4.987, 9.567], [0.668, 7.772, 7.4], [1.002, 4.997, 9.415], [8.287, 7.623, 11.236], [13.751, 4.353, 5.772], [8.004, 8.919, 8.174], [0.266, 1.947, 7.714], [2.925, 13.582, 5.611], [11.121, 4.863, 11.398], [13.137, 13.904, 10.733], [5.947, 12.826, 13.679], [4.987, 4.471, 10.36], [1.436, 5.552, 1.587], [9.238, 13.075, 0.59], [6.13, 3.141, 5.874], [9.128, 13.431, 7.288], [7.308, 10.116, 12.414], [11.009, 8.842, 13.015], [0.986, 9.534, 13.621], [12.44, 7.516, 10.813], [11.856, 2.122, 2.013], [10.365, 5.397, 14.033], [12.004, 12.755, 0.266], [7.407, 13.699, 3.767], [9.41, 7.776, 4.281], [8.186, 3.477, 3.668], [3.565, 2.017, 13.99], [10.934, 0.966, 4.989], [11.751, 10.425, 8.777], [2.109, 10.104, 7.015], [1.738, 9.709, 3.49], [4.363, 8.26, 1.057], [9.407, 1.91, 11.608], [10.568, 5.37, 3.44]]}}, "run_times": ["a learned potential's quench at 0.5 K/ps in LAMMPS, 4 melts to a run, 4 runs (400 atoms): 5,331 to 6,943 s each on 4 vCPUs (AMD EPYC).", "a learned potential's quench of 6 small cells in LAMMPS (80 atoms): 369 s on 4 vCPUs (AMD EPYC).", "r²SCAN-D3 relaxation, 6 runs (80 atoms): 99 to 396 s each on 16 vCPUs (AMD EPYC, Intel Xeon).", "r²SCAN-D3 single point, 6 runs (80 atoms): 9 to 39 s each on 16 vCPUs (AMD EPYC, Intel Xeon).", "HSE06 single point, 6 runs (80 atoms): 27 to 55 s each on 16 vCPUs (AMD EPYC, Intel Xeon)."]}